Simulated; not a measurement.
{"property": "core-level binding energies and their shifts (XPS)", "surface": "bare Ge(100), with buckled dimers (p(2×2))", "species": "BuSH (butanethiol), adsorbed whole. Its S is bonded to 1 Ge of the surface.", "structure_from": "r²SCAN+rVV10 in our DFT code relaxed it, after a search with a learned potential. It's the lowest structure found in which the adsorbate stays whole, and its reactions, which may lead lower, weren't searched for. In that functional it lies at -1.32 eV from the clean slab and the free adsorbate.", "series": ["Core levels after adsorption of H2S and the thiols, RSH, on bare Ge(100), with buckled dimers (p(2×2)), changing the group R"], "slab": "The slab was cut from the bulk crystal, with 7 atomic layers and an H-capped back. The lowest 2 layers and their H are held. Here its cell has 56 Ge, 26 H, 4 C and S in all, on 1.28 nm², which makes 0.78 of the added species per nm². The p(2×2) buckling stands in for the real face's closely related c(4×2).", "definition": "A binding energy is the energy that takes one electron out of that atom's core shell, with the other electrons relaxed and the nuclei held, as in the main line of an X-ray photoelectron spectrum (XPS). It counts from the clean face's vacuum level, with the substrate's own lines held where they are on the clean face, as spectra are aligned in practice. A measured spectrum counts from the sample's Fermi level, and so lies several eV lower, so it's the distances between the lines here, the substrate's included, that compare with one. A shift is this line less the other, so that a positive one is a higher binding energy. Its initial-state part is the change in the depth of the shell's Kohn–Sham level without a hole, and its final-state part is the rest, which is negative where the hole is better screened. Satellites, multiplets and vibrations are left out.", "method": "Plane-wave PAW DFT in VASP 6.6.1, in r²SCAN, HSE06 and PBEsol, all on that one structure, with a cutoff of 450 eV, real-space projectors, Gaussian smearing of 0.05 eV, a shifted 2×2 mesh, and the Coulomb kernel cut off across the vacuum. The PAW files are Ge_d, H, C and S_GW. Each energy is the difference of two self-consistent total energies, with and without the hole (ΔSCF). The hole is spherical and has no spin, and the rest of the core is frozen. The runs have no spin. The electron leaves the slab. Our own classical correction turns the thin slab, with a hole in every cell, into a thick solid with one hole. It treats the hole as a charge in a layered dielectric (after Komsa and Pasquarello, Phys. Rev. Lett. 110, 095505, 2013), whose permittivity is the slab's own answer to a field in r²SCAN. With a hole the bands' fillings are held, with few or no empty bands, so VASP's warnings of too few bands and of their order are expected. The energy is minimised until a step gains under 3 meV, or for at most 16 steps (twice, if those still gain over 30), in PBEsol from the ground state's orbitals, and then in each other functional from the last one's. That aims at the state which grows out of the ground state, though where the hole pulls an empty level down, electrons can drift into it. Ge's 3d shell is in the valence, so a hole in its 3p shell stands in for one in 3d. HSE06 took one point of that mesh, plus r²SCAN's change from there to the whole mesh. Charges are Bader's, from critic2, and count the hole's own. They're only a rough guide to a shift, since a hole makes its atom's basin swell, and the border between two atoms of one element moves easily. So a species' gain of Bader electrons overstates what the hole draws from the slab, most of all where its atom is bonded to the surface. A bond here is a distance within about 0.4 Å of the sum of two covalent radii.", "scale": "The calculation gives only differences, so each functional is made to match one measured line of each element, which no shift depends on: S 2p3/2 at 170.2 eV in H2S gas (as given by Jolly, 1980); C 1s at 290.84 eV in CH4 gas (as given by Wang and Chong, 2025); Ge 3d5/2 at 36.85 eV in GeH4 gas (our estimate from the unresolved doublet's 36.9 eV in Perry and Jolly, 1973, on a later calibration).", "known_errors": "Our lab check was on bare and ended faces of Si, Ge, diamond and SiC, small organic molecules on Si and Ge, and bare III–V faces. r²SCAN missed 31 measured shifts between two lines of one element in one sample by 0.12 eV on average, or 25% of their mean size (HSE06 by 0.12 eV and PBEsol by 0.14 eV), and by 0.6 at most, and had the right sign in 24 of the 25 of 0.2 eV or more. It missed 6 distances between lines of unlike elements by 0.17 eV on average, or 0.06% (HSE06 by 0.16 eV and PBEsol by 0.24 eV), and by 0.3 at most. In a change of those from one species or surface to another it missed by 0.23 eV, or 25% of the changes' mean size. That met our own marks. It had no case like this one, with such a species on this sort of substrate, so these values' errors may be larger. On the molecules by which we chose the PAW files, r²SCAN's shifts differed on average from those of all-electron PySCF, whose whole core relaxes, by 0.29 eV for S (6%; 6 molecules; 0.05 eV in the final-state part alone), 0.05 eV for C (1%; 10 molecules; 0.03 eV in the final-state part alone) and 0.04 eV for Ge (1%; 5 molecules; 0.10 eV in the final-state part alone). In tests on a few insulators and semiconductors, a line moved by 0.03 eV on average and 0.16 at most with the holes twice as far apart, at the same coverage (21 holes, in PBEsol); by 0.03 eV on average and 0.10 at most with a thicker slab (9 holes, in PBEsol); by 0.01 eV on average and 0.08 at most with a finer k-mesh (15 holes, in PBEsol); by 0.03 eV on average and 0.13 at most with a cutoff of 600 eV and exact projectors (9 holes, in r²SCAN). No shift of a surface species from a free molecule was checked against measurements, and such a one also has the error of the face's vacuum level. The lines are for this coverage, and include the field of the species in the other cells. In three PBEsol tests outside metals, a quarter of the coverage moved a line by 0.14 to 0.37 eV, or 14 to 27% of the species' change to the vacuum level. A line also depends on its structure: bonds 0.02 Å shorter moved one molecule's Hf 4f by 0.22 eV.", "substrate": {"about": "Its own lines are of a hole on one atom near the clean slab's middle, which is only 4 Å under its outermost atoms, moved by their initial-state shifts to the mean of that element's atoms there.", "binding_energy_eV": {"Ge 3d5/2": {"r²SCAN": 33.8, "HSE06": 33.82, "PBEsol": 33.82}}, "standard_deviation_of_those_atoms'_levels_in_r²SCAN_eV": {"Ge": 0.07}, "electronic_permittivity_in_the_slab's_middle_in_r²SCAN": 15.8, "change_of_the_vacuum_level_from_the_clean_face's_in_r²SCAN_eV": -0.7}, "lines": [{"line": "S 2p3/2", "atom": "S1", "which_is": "S in BuSH, bonded to H and C, and to Ge of the surface", "atoms_like_it_with_itself": 1, "bond_lengths_ang": {"H": [1.35], "C": [1.82], "surface Ge": [2.47]}, "height_over_the_clean_face's_outermost_heavy_atom_ang": 1.7, "doubt": "Its energy was slow to settle, probably as electrons drifted into a level that the hole pulls down. So every functional's value may include some or all of that transfer, and a measured line may be split, or lie higher. ", "binding_energy_eV": {"r²SCAN": 168.98, "HSE06": 169.01, "PBEsol": 168.86}, "shifts": [{"from": "free BuSH's S bonded to H and C", "eV": {"r²SCAN": -0.06, "HSE06": -0.06, "PBEsol": -0.22}, "initial-state_part_in_r²SCAN_eV": 2.55, "final-state_part_in_r²SCAN_eV": -2.61}], "in_r²SCAN": {"bader_charge_without_and_with_the_hole_e": [-0.01, -0.1], "species'_gain_of_bader_electrons_with_the_hole": 0.41, "correction_for_the_hole's_images_already_included_eV": 2.47}}, {"line": "C 1s", "atom": "C2", "which_is": "C in BuSH, bonded to 2 H, C and S", "atoms_like_it_with_itself": 1, "bond_lengths_ang": {"H": [1.09, 1.09], "C": [1.52], "S": [1.82]}, "height_over_the_clean_face's_outermost_heavy_atom_ang": 1.6, "doubt": "Its energy was slow to settle, probably as electrons drifted into a level that the hole pulls down. So every functional's value may include some or all of that transfer, and a measured line may be split, or lie higher. ", "binding_energy_eV": {"r²SCAN": 290.37, "HSE06": 290.41, "PBEsol": 290.29}, "shifts": [{"from": "free BuSH's C bonded to 2 H, C and S", "eV": {"r²SCAN": -0.92, "HSE06": -0.9, "PBEsol": -1.04}, "initial-state_part_in_r²SCAN_eV": 1.23, "final-state_part_in_r²SCAN_eV": -2.15}], "in_r²SCAN": {"bader_charge_without_and_with_the_hole_e": [-0.17, -1.09], "species'_gain_of_bader_electrons_with_the_hole": 0.31, "correction_for_the_hole's_images_already_included_eV": 2.52}}, {"line": "C 1s", "atom": "C3", "which_is": "C in BuSH, bonded to 3 H and C", "atoms_like_it_with_itself": 1, "bond_lengths_ang": {"H": [1.09, 1.09, 1.09], "C": [1.52]}, "height_over_the_clean_face's_outermost_heavy_atom_ang": 1.9, "binding_energy_eV": {"r²SCAN": 289.61, "HSE06": 289.62, "PBEsol": 289.54}, "shifts": [{"from": "free BuSH's C bonded to 3 H and C", "eV": {"r²SCAN": -1.03, "HSE06": -1.03, "PBEsol": -1.14}, "initial-state_part_in_r²SCAN_eV": 0.73, "final-state_part_in_r²SCAN_eV": -1.76}], "in_r²SCAN": {"bader_charge_without_and_with_the_hole_e": [-0.01, -1.15], "species'_gain_of_bader_electrons_with_the_hole": 0.12, "correction_for_the_hole's_images_already_included_eV": 2.73}}, {"line": "C 1s", "atom": "C4", "which_is": "C in BuSH, bonded to 2 H and 2 C", "atoms_like_it_with_itself": 2, "bond_lengths_ang": {"H": [1.09, 1.1], "C": [1.52, 1.53]}, "height_over_the_clean_face's_outermost_heavy_atom_ang": 2.7, "binding_energy_eV": {"r²SCAN": 289.99, "HSE06": 289.98, "PBEsol": 289.96}, "shifts": [{"from": "free BuSH's C bonded to 2 H and 2 C (the mean of 2 such atoms, at 290.67 eV in r²SCAN)", "eV": {"r²SCAN": -0.68, "HSE06": -0.71, "PBEsol": -0.77}, "initial-state_part_in_r²SCAN_eV": 0.79, "final-state_part_in_r²SCAN_eV": -1.47}], "in_r²SCAN": {"bader_charge_without_and_with_the_hole_e": [0.02, -1.08], "species'_gain_of_bader_electrons_with_the_hole": 0.16, "range_of_the_like_atoms'_initial-state_shifts_from_this_one_eV": [0.0, 0.33], "correction_for_the_hole's_images_already_included_eV": 2.85}}, {"line": "Ge 3d5/2", "atom": "Ge5", "which_is": "surface Ge bonded to 3 Ge, and to S of the species", "atoms_like_it_with_itself": 1, "bond_lengths_ang": {"Ge": [2.47, 2.47, 2.58], "species S": [2.47]}, "height_over_the_clean_face's_outermost_heavy_atom_ang": -0.6, "binding_energy_eV": {"r²SCAN": 34.12, "HSE06": 34.2, "PBEsol": 34.12}, "shifts": [{"from": "the substrate's own line", "eV": {"r²SCAN": 0.32, "HSE06": 0.38, "PBEsol": 0.29}, "initial-state_part_in_r²SCAN_eV": 0.22, "final-state_part_in_r²SCAN_eV": 0.1}], "in_r²SCAN": {"bader_charge_without_and_with_the_hole_e": [0.14, -0.09], "correction_for_the_hole's_images_already_included_eV": 2.27}}], "agreement_of_the_functionals": {"shifts_whose_sign_they_agree_on": 4, "shifts_whose_sign_they_disagree_on": 0, "other_shifts_within_0.1_eV_of_zero_in_one_or_more": 1, "their_mean_span": "0.12 eV, or 20% of the shifts' mean size"}, "clean_face's_top_atoms'_binding_energies_in_r²SCAN_eV": ["Ge bonded to 3 Ge, 0.0 Å deep: 33.29", "Ge bonded to 4 Ge, 1.6 Å deep: 33.65", "Ge bonded to 3 Ge, 0.8 Å deep: 33.86"], "structure": {"about": "In Å, with z along the outward normal. The atoms with lines are numbered, and the rest of the species and the slab's nearest atoms follow.", "cell_ang": [[11.313, 0.0, 0.0], [0.0, 11.313, 0.0], [0.0, 0.0, 24.0]], "atoms": ["S1 0.00 0.00 0.00", "C2 -0.54 1.74 -0.10", "C3 0.43 4.76 0.27", "C4 -0.61 3.98 1.07", "Ge5 0.35 -0.77 -2.32", "C -0.28 2.49 1.20", "H 1.41 4.70 0.74", "H 0.53 4.38 -0.75", "H 0.16 5.82 0.21", "H -1.60 4.09 0.61", "H -0.69 4.40 2.07", "H 0.77 2.38 1.48", "H -0.88 2.04 1.99", "H -0.01 2.19 -0.95", "H -1.60 1.70 -0.34", "H 1.32 0.27 0.15", "Ge -1.73 -1.72 -3.27", "Ge 1.29 1.26 -3.36", "Ge 2.08 -2.56 -1.67", "Ge -3.63 -8.17 -1.71", "Ge -1.01 -5.11 -2.52", "Ge 2.96 2.20 -1.73", "Ge -0.32 -2.96 -4.87", "Ge 2.54 -0.15 -4.91", "Ge -1.88 -7.26 -3.29"]}, "run_times": ["the ground state of a slab in VASP, in PBEsol and then r²SCAN, with its answer to a field (87 atoms): 923 s on 16 vCPUs (Intel Xeon).", "the ground state of a slab in VASP, in PBEsol and then r²SCAN and then HSE06 (87 atoms): 2,450 s on 16 vCPUs (AMD EPYC).", "a core hole of a slab in VASP, in PBEsol and then r²SCAN, 5 runs (87 atoms): 551 to 786 s each on 16 vCPUs (AMD EPYC, Intel Xeon).", "a core hole of a slab in VASP, in PBEsol and then r²SCAN and then HSE06, 5 runs (87 atoms): 1,494 to 2,454 s each on 16 vCPUs (AMD EPYC, Intel Xeon)."]}